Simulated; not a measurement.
{"formula": "BaMnO3", "space_group": "P6_3/mmc", "property": "the optical frequencies, with the atoms that move in each", "method": {"name": "lattice dynamics at Γ, starting from the crystal as relaxed in r²SCAN+D4", "program": "our DFT code", "run_in": "r²SCAN+D4", "as_run": ["Our DFT code calculated the vibrations at Γ from displacements in r²SCAN+D4, for the relaxed crystal, in its magnetic order and averaged over that order's domains."], "in_general": "The harmonic frequencies at the zone centre of the primitive cell are calculated in the ground state's own method and magnetic order, for a metal or an insulator. They leave out the longitudinal shift, anharmonicity and the rest of the zone, so they can't show that a crystal is stable. Against 15 or more crystals' measurements, r²SCAN's and HSE06's highest frequency was typically 2 or 3% off, more if soft. Our DFT code gives the force constants, or VASP the forces on displaced atoms, from which our own scripts take them. The scripts impose the crystal's symmetry and the acoustic sum rule, and find the modes."}, "notes": ["Our DFT code calculated the vibrations at Γ from displacements in r²SCAN+D4, for the relaxed crystal, in its magnetic order and averaged over that order's domains."], "structure": {"cell": {"a": 5.693, "c": 4.794}, "sites": [["Ba", "2c", "1/3", "2/3", 0.25], ["Mn", "2a", 0, 0, 0], ["O", "6h", 0.8512, 0.7024, 0.25]], "relaxed_in": "r²SCAN+D4", "starting_structure": "a calculated one from the Materials Project"}, "values": {"lowest_optical_vibration_at_Γ_in_cm⁻¹": 36, "highest_vibration_at_Γ_without_the_longitudinal_shift_in_cm⁻¹": 679}, "notes_on_the_results": {"notes": ["Optical vibrations at Γ in cm⁻¹, each with the element that has the largest share of its kinetic energy: 36 (43% Ba), 73 (100% Ba), 118 (×2, 100% Ba), 141 (×2, 43% Ba), 148 (100% O), 247 (×2, 98% Mn), 273 (100% O), 348 (×2, 100% O), 374 (52% O), 403 (×2, 90% O), 404 (×2, 98% O), 422 (×2, 100% O), 429 (67% Mn), 543 (×2, 100% O), 567 (100% O), 615 (×2, 61% O), 657 (67% O), 679 (100% O). In a polar crystal these are the transverse frequencies.", "Each element's frequency in cm⁻¹, if one of its atoms moved in every primitive cell, all in step, with the other atoms held, as a root mean square over sites and directions: Ba 93, Mn 365 and O 446. The root mean square of all the frequencies at Γ, with the three acoustic ones as zero, is 384 cm⁻¹."]}, "run_times": {"this_calculation": ["Our DFT code, r²SCAN+D4 finite-difference Γ-point phonons with their ground state (20 atoms, 60 k-points, spin-polarised): 9.2 min on 16 vCPUs (AMD EPYC)."]}}